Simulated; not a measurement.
{"series": "One O atom in each repeat of the asymmetric 52.2° boundary (3 -4 0)/(2 -11 10) (Σ75) of NiAl (CsCl type)", "what_changes": "its site, of which the three lowest are chosen and the rest sampled", "about": "These values are gathered from the members' own records, and the series may have further members that aren't given here. A pair of members is compared in the methods that have both. The methods disagree on it if two put it in opposite orders, each by more than any stated margin, and it's otherwise too close to tell if one is within that margin. Signs are counted likewise. A percentage is null where the mean size is within the margin. Agreement between methods doesn't show that they're right.", "quantities": [{"quantity": "the added specific resistance at 300 K, in fΩ m²", "methods_and_checks": ["Plane-wave DFT, of one flat boundary in a small repeat, which r²SCAN relaxed from learned potentials' proposals. Clean, it has about 0.72 fΩ m² in r²SCAN. A resistance is from the Landauer transmission, and leaves out the perfect crystals' ballistic one. We found no usable measurement of what a known amount of an impurity adds to a boundary's resistance. On elemental metals' clean boundaries this method missed its lab check, as in earlier studies, since real polycrystals resisted up to several times as much. These energies haven't been compared with measurements."], "members": [{"member": "number 1 of a learned potential's 141 sites", "note": "The segregation energy counts from the guest as an added atom in the bulk. Atoms in the middle between the two boundaries lie up to 0.2 Å from the crystal's sites, so the junction is strained where it meets the perfect crystals, and a longer cell may give other values. In r²SCAN, PBEsol and LAK: a crystal's potential in the slab strays from its bulk's by over 0.15 eV somewhere, so the slab may be too short.", "r²SCAN": 0.045, "PBEsol": 0.038, "LAK": 0.052}, {"member": "number 2 of a learned potential's 141 sites", "note": "The segregation energy counts from the guest as an added atom in the bulk. Atoms in the middle between the two boundaries lie up to 0.2 Å from the crystal's sites, so the junction is strained where it meets the perfect crystals, and a longer cell may give other values. In r²SCAN, PBEsol and LAK: a crystal's potential in the slab strays from its bulk's by over 0.15 eV somewhere, so the slab may be too short.", "r²SCAN": 0.095, "PBEsol": 0.09, "LAK": 0.101}, {"member": "number 3 of a learned potential's 141 sites", "note": "The segregation energy counts from the guest as an added atom in the bulk. Atoms in the middle between the two boundaries lie up to 0.2 Å from the crystal's sites, so the junction is strained where it meets the perfect crystals, and a longer cell may give other values. In r²SCAN, PBEsol and LAK: a crystal's potential in the slab strays from its bulk's by over 0.15 eV somewhere, so the slab may be too short.", "r²SCAN": 0.09, "PBEsol": 0.083, "LAK": 0.098}, {"member": "number 17 of a learned potential's 141 sites", "note": "The segregation energy counts from the guest as an added atom in the bulk. Atoms in the middle between the two boundaries lie up to 0.2 Å from the crystal's sites, so the junction is strained where it meets the perfect crystals, and a longer cell may give other values. In r²SCAN, PBEsol and LAK: a crystal's potential in the slab strays from its bulk's by over 0.15 eV somewhere, so the slab may be too short.", "r²SCAN": 0.043, "PBEsol": 0.042, "LAK": 0.044}, {"member": "number 45 of a learned potential's 141 sites", "note": "The segregation energy counts from the guest as an added atom in the bulk. In r²SCAN, PBEsol and LAK: a crystal's potential in the slab strays from its bulk's by over 0.15 eV somewhere, so the slab may be too short.", "r²SCAN": 0.067, "PBEsol": 0.066, "LAK": 0.066}, {"member": "number 73 of a learned potential's 141 sites", "note": "The segregation energy counts from the guest as an added atom in the bulk. The guest moved by 1.3 Å from the potential's site, and may now be at another of this series. Atoms in the middle between the two boundaries lie up to 0.3 Å from the crystal's sites, so the junction is strained where it meets the perfect crystals, and a longer cell may give other values. In r²SCAN, PBEsol and LAK: a crystal's potential in the slab strays from its bulk's by over 0.15 eV somewhere, so the slab may be too short.", "r²SCAN": 0.091, "PBEsol": 0.085, "LAK": 0.093}, {"member": "number 100 of a learned potential's 141 sites", "note": "The segregation energy counts from the guest as an added atom in the bulk. Atoms in the middle between the two boundaries lie up to 0.2 Å from the crystal's sites, so the junction is strained where it meets the perfect crystals, and a longer cell may give other values. In r²SCAN, PBEsol and LAK: a crystal's potential in the slab strays from its bulk's by over 0.15 eV somewhere, so the slab may be too short.", "r²SCAN": 0.074, "PBEsol": 0.069, "LAK": 0.079}, {"member": "number 128 of a learned potential's 141 sites", "note": "The segregation energy counts from the guest as an added atom in the bulk. Atoms in the middle between the two boundaries lie up to 0.2 Å from the crystal's sites, so the junction is strained where it meets the perfect crystals, and a longer cell may give other values. In r²SCAN, PBEsol and LAK: a crystal's potential in the slab strays from its bulk's by over 0.15 eV somewhere, so the slab may be too short.", "r²SCAN": 0.12, "PBEsol": 0.111, "LAK": 0.13}], "agreement": {"margin": 0.01, "all methods": {"on_each_member's_sign": {"agree": 8, "disagree": 0}, "on_each_pair's_order": {"agree": 23, "disagree": 0, "too_close_to_tell": 5}}, "PBEsol against r²SCAN": {"on_each_member's_sign": {"agree": 8, "disagree": 0}, "on_each_pair's_order": {"agree": 23, "disagree": 0, "too_close_to_tell": 5}, "mean_difference": -0.00512, "mean_absolute_difference_as_percent_of_the_mean_size": 6.6, "mean_absolute_difference_in_changes_between_members_as_percent_of_their_mean_size": 10.6}, "LAK against r²SCAN": {"on_each_member's_sign": {"agree": 8, "disagree": 0}, "on_each_pair's_order": {"agree": 23, "disagree": 0, "too_close_to_tell": 5}, "mean_difference": 0.00475, "mean_absolute_difference_as_percent_of_the_mean_size": 6.4, "mean_absolute_difference_in_changes_between_members_as_percent_of_their_mean_size": 14.6}}}, {"quantity": "the segregation energy from the bulk, in eV for each guest, which favours the boundary if negative"}]}